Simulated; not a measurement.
{"formula": "SrCuNi2F8", "space_group": "Cmmm", "property": "effective masses", "method": {"name": "r²SCAN+U without spin–orbit coupling or phonons, as the bare bands' conductivity masses, averaged over each edge's carriers at 300 K", "program": "The DFT code and BoltzTraP2 26.3.1"}, "notes": ["A carrier's mass is the harmonic mean over directions.", "The distance to the next band is the least at one k-point, among the states within 0.1 eV of the edge.", "The moments are held in their order, which a real crystal may have lost at 300 K. Another order, even of nearly the same energy, can halve or double a heavy mass.", "Values are capped at 50 mₑ. A heavier mass is only rough, and the interpolation's noise can make it far too light.", "These masses can depend strongly on the U, and with the same U two codes differed by a quarter in one of our tests. Real carriers in such a crystal may hop as small polarons, which are left out.", "The remaining notes are on the crystal's structure and ground state.", "r²SCAN+U can choose the wrong magnetic order, or give one to a crystal that really has none."], "caution": "Some of these results are doubtful; see the notes after them.", "values": {"electron_mass_mₑ": 30, "electron_masses_by_direction_mₑ": {"along a": 10, "along c": "over 50", "along b": "over 50"}, "electron_density_of_states_mass_mₑ": 21, "effective_density_of_conduction_states_at_300_K_per_cm3": 2.4e+21, "distance_to_the_next_conduction_band_of_its_spin_eV": 2.56, "hole_mass_mₑ": 9.0, "hole_masses_by_direction_mₑ": {"along b": 3.2, "along a": "over 50", "along c": "over 50"}, "hole_density_of_states_mass_mₑ": 13, "effective_density_of_valence_states_at_300_K_per_cm3": 1.2e+21, "distance_to_the_next_valence_band_of_its_spin_eV": 0.57}, "structure": {"cell": {"a": 6.753, "b": 7.203, "c": 6.486}, "sites": [["Sr", "2a", 0, 0, 0], ["Cu", "2d", 0, 0, 0.5], ["Ni", "4l", 0, 0.5, 0.2667], ["F", "4i", 0, 0.3326, 0], ["F", "4j", 0, 0.3169, 0.5], ["F", "8o", 0.2044, 0, 0.2913]], "relaxed_in": "r²SCAN+U (U = 2.4 eV on Ni)", "starting_structure": "a calculated one from the Alexandria database"}, "ground_state": {"method": "r²SCAN+U", "program": "dft", "energy_above_hull_meV_per_atom": 98, "magnetic_order": "antiferromagnetic"}, "notes_on_the_results": {"notes": ["Electrons: 10.1 mₑ along a, 4500 along c and 7200 along b, with a harmonic mean of 30.3. Their density-of-states mass, with all bands and valleys, is 21.0 mₑ. At the edge's own wavevector, the next band of its spin lies 2.57 eV higher. Among the states within 0.1 eV of the edge, that vertical distance falls to about 2.56 eV.", "Holes: 3.16 mₑ along b, 77 along a and 370 along c, with a harmonic mean of 9.04. Their density-of-states mass, with all bands and valleys, is 13.4 mₑ. At the edge's own wavevector, the next band of its spin lies 0.63 eV lower. Among the states within 0.1 eV of the edge, that vertical distance falls to about 0.57 eV.", "The gap of these bands, 1.32 eV, is well under HSE06's, 4.54, but HSE06 can overstate the gaps of such compounds, so either may be the nearer.", "The magnetic cell is twice as large as the crystal's primitive cell. That folds the bands, so the next band can be the same one, brought from another wavevector.", "The remaining notes are on the crystal's structure and ground state.", "The crystal has moments on Cu, which has no U, and in our tests on such compounds the gap in r²SCAN+U was typically a third of HSE06's."], "on_the_method": {"known_error": "We have no test on magnets or on bands as narrow as its electrons' and holes', whose masses depend strongly on the functional and the U, and whose real carriers often hop as small polarons."}}, "run_times": {"this_property": ["r²SCAN+U single point with band energies (24 atoms, 128 k-points, bands at 38 k-points, spin-polarised): 28 s on 16 vCPUs (AMD EPYC).", "r²SCAN+U single point with band energies, 4 runs (24 atoms, 128 k-points, spin-polarised): from 19 s (bands at 1 k-point) to 1.9 min (bands at 320 k-points) on 16 vCPUs (AMD EPYC), summing to 4.8 min.", "BoltzTraP2, band interpolation and Boltzmann transport (24 atoms, 4 bands, 90 irreducible k-points): 4 s on 4 vCPUs (AMD EPYC).", "Together these used 85 vCPU-minutes."]}}